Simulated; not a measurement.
{"film": "amorphous InGaZnO₄", "defect": "one added H", "method": "Plane-wave PAW DFT in VASP 6.6.1, with the potentials In_d, Ga_d_GW, Zn, O and H, at 450 eV, in a periodic amorphous cell of about 72 metal atoms, made self-consistent at the one k-point (¼, ¼, ¼). Each run begins with a rough one in PBEsol, which in a charged cell gives a BRMIX warning, as it starts from neutral atoms. Every run is a single point at a structure that r²SCAN relaxed in our DFT code, in a cell that a learned potential had quenched. A defect's structure is a minimum from a search about one site. It needn't be the lowest there, nor its charge the stable one. The cell has one defect for about 100 O, and a uniform background cancels any charge. Its O are matched to the perfect film's by the least movement, which also names any vacant site, and a distance from the defect is from the nearest of that site and its H. r²SCAN and LAK are meta-GGAs, and HSE06 is a screened hybrid. A hyperfine coupling, as ESR or ENDOR sees it, is between the cell's one unpaired electron and a nucleus, with the atoms at rest, scalar relativity and no spin–orbit coupling. It has an isotropic (Fermi contact) part and a dipolar one, and its principal values include both. The core's polarisation is included for O, and left out for the metals. The nuclear g-factors are 5.586 for ¹H, −0.758 for ¹⁷O, 1.231 for ¹¹⁵In, 1.344 for ⁶⁹Ga and 0.350 for ⁶⁷Zn, from PySCF's table. An atom's spin is that within its own sphere, so the atoms' spins add up to less than one, and H's small sphere holds only about 37% of a neutral H atom's. The spread is the share of the atoms over which the spin lies, by the participation ratio of their spins' sizes. The pattern's standard deviation is that in field of all the ESR lines together, resolved splittings included, from the couplings of all the cell's In, Ga and H, taken as those isotopes, over all directions, at a g of 2 and in a much greater field. It isn't one line's width, and where one nucleus gives most of it, ESR may see separate lines. In, Ga and Zn count as bonded to O within 2.65, 2.35 and 2.5 Å, and to H within 2.45, 2.2 and 2.25, and H to O within 1.3.", "film's_making": "The film is modelled by 8 cubic, periodic and stoichiometric cells of 168 atoms, with no surface and no hydrogen of their own. A learned potential cooled each from a melt, at 10 K/ps from 1,900 to 700 K, at no pressure. r²SCAN relaxed the cells to zero pressure, though a cube keeps a shear stress of about 1 GPa, and aged them: it put a vacancy (neutral, and +2) or a proton at each O, or a hydride beside each metal atom, relaxed, undid that and relaxed again, and kept any form that was over 0.04 eV lower with no O–O or metal–metal bond. A wider search can still find lower ones. A sputtered or ALD film isn't made so, and its structure may differ.", "known_errors": "Such a form is almost never the stable one, and many sites have none. Of about 2,100, 99% lay over the mean of the two neighbouring charges in HSE06, and a neutral H atom by 1.7 to 3.2 eV. In eight small radicals in r²SCAN, each element's largest principal values were on average within 3% of those of PySCF with all electrons. In another, whose spin lies in a p orbital of O, r²SCAN's isotropic part there was 50% too large, and HSE06's 4%. At a Zn with spin in its d shell, the core's term that is left out can exceed the isotropic coupling. In six defects' cells in r²SCAN, four k-points moved the largest isotropic coupling by at most 3%, though in three the gap closed, so a larger cell, which wasn't tried, might not hold the electron so. LAK's and HSE06's values are at r²SCAN's structure, and would differ at their own. No second code has repeated a film.", "lab_check": "Against the largest principal values at ten nuclei, of interstitial Zn in ZnSe, H in CaF₂, muonium in MgO and the radicals ZnH, GaO and InO, HSE06's median miss was 5%, with eight within 30%, which passes our bars of 15% and three quarters. r²SCAN's was 5%, and LAK's 6%. But the only Ga and In among them, in GaO and InO, were 46 and 68% too small in HSE06, 30 and 44% in r²SCAN, and 10 and 12% in LAK. We found no measured coupling of a vacancy, or in a film.", "series": "Hyperfine couplings: added H atoms in amorphous InGaZnO₄", "cell": {"name": "cell 6, site 161", "atoms_with_no_defect": "In24 Ga24 Zn24 O96", "side_Å": 12.75, "film's_density_g/cm³": 5.84}, "charge": "0", "hydrogen_is": "H on metal", "about_this_form": ["This form is a minimum in r²SCAN, but not in HSE06. Relaxing it in HSE06 in our DFT code led to another structure, with a move of 0.5 Å. All values here, HSE06's included, are at r²SCAN's structure."], "electrons": "one fewer than O²⁻, OH⁻, H⁻ and H₂ need, as with a neutral H atom or a hole on O", "energy_over_the_mean_of_the_two_neighbouring_charges'_forms_(at_−1,_the_one_that_was_searched_as_H⁻_on_metal)_in_HSE06_in_dft,_which_is_positive_if_this_form_is_never_the_stable_one_eV": 2.06, "spin's_spread": {"r²SCAN": 0.03, "LAK": 0.03, "HSE06": 0.027}, "atom_with_the_most_spin_in_its_sphere": {"r²SCAN": "H 168", "LAK": "H 168", "HSE06": "H 168"}, "nuclei,_which_are_any_H_and_the_atoms_with_the_most_spin_or_contact_density": [{"nucleus": "¹H of atom 168", "neighbours_(and_how_many_O_each_metal_has)": "Zn at 1.80 Å (4 O); nearest O at 2.31 and 2.42 Å", "spin_in_s,_p_and_d": {"r²SCAN": "0.278 0.001 0.000", "LAK": "0.280 0.001 0.000", "HSE06": "0.295 0.000 0.000"}, "isotropic_coupling_MHz": {"HSE06": 1120}, "principal_values_MHz": {"HSE06": [1118, 1120, 1123]}}, {"nucleus": "¹⁷O of atom 104", "neighbours_(and_how_many_O_each_metal_has)": "Ga at 1.84 Å (4 O), Zn at 2.03 Å (4 O), Ga at 2.11 Å (6 O), Zn at 2.26 Å (5 O)", "from_the_defect_Å": 2.31, "in_the_perfect_film": "Ga at 1.83 Å (4 O), Zn at 2.01 Å (4 O), Ga at 2.07 Å (6 O), Zn at 2.38 Å (5 O)", "moved_from_there_Å": 0.15, "spin_in_s,_p_and_d": {"r²SCAN": "0.004 0.115 0.000", "LAK": "0.005 0.123 0.000", "HSE06": "0.005 0.111 0.000"}, "isotropic_coupling_MHz": {"HSE06": -31.4}, "principal_values_MHz": {"HSE06": [-9.4, -9.6, -75.2]}}, {"nucleus": "¹⁷O of atom 141", "neighbours_(and_how_many_O_each_metal_has)": "Ga at 1.93 Å (5 O), Zn at 1.95 Å (4 O), In at 2.13 Å (6 O), Zn at 2.27 Å (5 O)", "from_the_defect_Å": 2.52, "in_the_perfect_film": "Zn at 1.93 Å (4 O), Ga at 1.95 Å (5 O), In at 2.13 Å (6 O), Zn at 2.24 Å (5 O)", "moved_from_there_Å": 0.06, "spin_in_s,_p_and_d": {"r²SCAN": "0.004 0.071 0.000", "LAK": "0.004 0.073 0.000", "HSE06": "0.004 0.067 0.000"}, "isotropic_coupling_MHz": {"HSE06": -30.8}, "principal_values_MHz": {"HSE06": [-17.5, -17.9, -57.1]}}, {"nucleus": "⁶⁷Zn of atom 50", "neighbours": "O at 1.93, 1.95, 1.98 and 2.03 Å; H at 1.80 Å; nearest metal Ga at 2.74 Å", "from_the_defect_Å": 1.8, "in_the_perfect_film": "O at 1.89, 1.93, 1.96 and 2.01 Å; nearest metal Ga at 2.73 Å", "moved_from_there_Å": 0.16, "spin_in_s,_p_and_d": {"r²SCAN": "-0.010 0.002 0.068", "LAK": "-0.011 -0.001 0.073", "HSE06": "-0.008 0.005 0.057"}, "isotropic_coupling_MHz": {"HSE06": -40.3}, "principal_values_MHz": {"HSE06": [-24.2, -43.1, -53.5]}}, {"nucleus": "⁶⁹Ga of atom 31", "neighbours": "O at 1.82, 1.84, 1.85 and 1.92 Å; nearest metal In at 3.03 Å", "from_the_defect_Å": 2.58, "in_the_perfect_film": "O at 1.83, 1.83, 1.85 and 1.93 Å; nearest metal In at 3.03 Å", "moved_from_there_Å": 0.03, "spin_in_s,_p_and_d": {"r²SCAN": "-0.002 -0.004 0.000", "LAK": "-0.002 -0.004 0.000", "HSE06": "-0.002 -0.004 0.000"}, "isotropic_coupling_MHz": {"HSE06": -35.0}, "principal_values_MHz": {"HSE06": [-33.9, -34.6, -36.4]}}, {"nucleus": "⁶⁹Ga of atom 30", "neighbours": "O at 1.83, 1.85, 1.86 and 1.88 Å; nearest metal Zn at 2.83 Å", "from_the_defect_Å": 2.54, "in_the_perfect_film": "O at 1.82, 1.85, 1.85 and 1.88 Å; nearest metal Zn at 2.82 Å", "moved_from_there_Å": 0.01, "spin_in_s,_p_and_d": {"r²SCAN": "-0.002 -0.003 0.000", "LAK": "-0.002 -0.004 0.000", "HSE06": "-0.002 -0.003 0.000"}, "isotropic_coupling_MHz": {"HSE06": -34.3}, "principal_values_MHz": {"HSE06": [-33.5, -34.1, -35.4]}}, {"nucleus": "⁶⁹Ga of atom 42", "neighbours": "O at 1.83, 1.86, 1.88 and 1.89 Å; nearest metal Ga at 3.10 Å", "from_the_defect_Å": 2.83, "in_the_perfect_film": "O at 1.83, 1.85, 1.88 and 1.89 Å; nearest metal Ga at 3.08 Å", "moved_from_there_Å": 0.01, "spin_in_s,_p_and_d": {"r²SCAN": "-0.001 -0.002 0.000", "LAK": "-0.001 -0.002 0.000", "HSE06": "-0.001 -0.002 0.000"}, "isotropic_coupling_MHz": {"HSE06": -21.6}, "principal_values_MHz": {"HSE06": [-21.1, -21.2, -22.6]}}], "ESR_pattern's_standard_deviation_mT": {"whole": {"r²SCAN": 19.5, "LAK": 19.5, "HSE06": 20.3}, "without_the_nucleus_that_adds_most": {"r²SCAN": 3.5, "LAK": 3.8, "HSE06": 3.4}}, "run_times": ["r²SCAN single point with spin, and hyperfine couplings, in VASP (169 atoms): 2,486 s on 16 vCPUs (Intel Xeon).", "LAK single point with spin, and hyperfine couplings, in VASP (169 atoms): 2,757 s on 16 vCPUs (AMD EPYC).", "HSE06 single point with spin, and hyperfine couplings, in VASP (169 atoms): 2,506 s on 32 vCPUs (Intel Xeon)."]}